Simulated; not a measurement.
{"formula": "CaY2Zn6", "space_group": "P6/mmm", "property": "optical response and colour of a metal", "method": {"name": "r²SCAN", "program": "dft", "known_error": "In our tests on 21 metals, its reflectance near 633 nm missed the measured one by 4 percentage points in the median, but by 19 to 28 in copper, TiN and AuAl₂, and in an earlier test by 38 in VN."}, "notes": ["The spectrum is that of independent particles, without local fields or spin–orbit coupling. The free electrons' damping isn't calculated, but taken as 0.1 eV. The transitions between bands are smeared by 0.1 eV, and their lifetimes, which would smooth peaks and dips, are left out.", "A reflectance is a flat surface's at normal incidence, and the colour is that of its mirror reflection in daylight. They and ε are means over polarisations. The film is free-standing and has that mean ε, and the sunlight is AM1.5G. The sphere is far smaller than the wavelength, and a value for a range is a mean over photon energy.", "The lowest plasmon is taken as the first energy at which ε₁ rises through zero with an ε₂ under 2, or under 5 if that zero is sharp. The strongest peak of energy loss can lie far higher."], "structure": {"cell": {"a": 7.695, "c": 3.555}, "sites": [["Ca", "1a", 0, 0, 0], ["Y", "2c", "1/3", "2/3", 0], ["Zn", "6k", 0.3346, 0, 0.5]], "relaxed_in": "r²SCAN", "starting_structure": "a calculated one from the Alexandria database"}, "values": {"unscreened_plasma_energy_of_free_electrons_eV": 4.37, "least_unscreened_plasma_energy_over_polarisations_eV": 3.34, "polarisation_of_plasmon_and_onset": "along c", "lowest_plasmon_eV": 7.42, "interband_onset_eV": null, "reflectance_percent": {"450 nm": 39, "550 nm": 62, "633 nm": 68, "650 nm": 70}, "permittivity_at_633_nm": {"ε1": -9.3, "ε2": 8.5}, "interband_ε2": {"0.5 eV": 101, "0.75 eV": 49, "1 eV": 26, "1.25 eV": 21, "1.5 eV": 18, "2 eV": 8.1, "3 eV": 5.7, "5 eV": 8.2}, "plasmonic_quality_−ε1/ε2_at_633_nm": 1.1, "colour_CIELAB": {"L*": 83, "a*": -2, "b*": 20, "C*": 20}, "sunlight_absorbed_by_an_opaque_piece_percent": 33, "daylight_through_a_10_nm_film_percent": 45, "width_of_hyperbolic_range_eV": 0.0, "absorption_of_a_small_sphere_in_water_um2_per_um3": {"400 to 700 nm": 34, "700 to 1350 nm": 4.7}, "mean_interband_ε2_from_800_to_2500_nm": 37}, "ground_state": {"method": "r²SCAN", "program": "dft", "energy_above_hull_meV_per_atom": 24, "magnetic_order": "none"}, "notes_on_the_results": {"notes": ["The free electrons' plasma energy is 4.37 eV (3.3 across c and 5.9 along c). The plasmon is given for light polarised along c, where the crystal conducts best. That polarisation's ε₁ first rises through zero at 3.83 eV, but with an ε₂ of 5.4 that is too damped to count as a plasmon. The lowest zero that is sharp, or has little loss, is the plasmon at 7.42 eV. By axis, the lowest plasmons are: none under 8 eV (a zero at 2.79 eV is too damped) across c and 7.42 eV (a zero at 3.83 eV is too damped) along c.", "Up to 8 eV, the mean ε₂ of the transitions between bands has a local peak of 11 at 4.2 eV. For light polarised along c, the ε₂ of the transitions between bands is already over 1 at 0.3 eV, the lowest energy that is looked at, so no onset is given. A clear window, in which it stays under 1 just above the plasmon, is looked for only where the plasmon lies under 5 eV.", "At 633 nm, by axis, ε is −11 + 7.7i across c and −5.7 + 10i along c. Depending on the polarisation, it reflects 74% across c and 57% along c, a contrast of 16 points by the unrounded values.", "Between 0.5 and 5 eV, a small sphere of it in water absorbs with its most prominent peak at 2.58 eV, where its cross-section for each volume is 49 μm² per μm³ and ε is −2.4 + 4.4i for the polarisation that absorbs most. By 5 eV that cross-section has risen further, to 69. The sphere's plasmon needs ε₁ near −3.5 and a small ε₂.", "From 2.79 eV to 3.82 eV, ε₁ is negative for one polarisation and positive for another, and that is the widest of several such stretches. But to count as hyperbolic it has to be larger in size than ε₂ in both, and no such range is 0.05 eV wide. Within that stretch it comes nearest at 3.36 eV, where ε is 2.5 + 5.0i across c and −2.7 + 5.3i along c."]}, "run_times": {"this_property": ["r²SCAN single point with independent-particle optics (9 atoms, 432 k-points, 122 bands, k·p interpolation between the k-points): 70 s on 4 vCPUs (AMD EPYC)."]}}